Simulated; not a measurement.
{"formula": "Rb2Mg3NpF12", "space_group": "R-3m", "property": "refractive index and optical absorption", "method": {"name": "r²SCAN by independent particles, moved to HSE06's gap, without excitons, local fields, phonons or spin–orbit coupling", "program": "dft", "known_error": "We have no test on magnets, and in our tests on 54 other crystals with direct gaps over 1.2 eV, it missed the refractive index measured below the gap by 3% on average."}, "notes": ["Spin–orbit coupling, which is left out, splits a partly filled f shell, and may change the gap and this spectrum markedly.", "The onsets share the error of HSE06's gap. We have no test on such magnets, and in our tests on four magnetic dioxides of actinides HSE06 missed the measured gap by 0.3 eV on average.", "Coordinates of k are in the reciprocal axes of the conventional cell.", "The remaining notes are on the crystal's structure and ground state.", "A partly filled 5f shell has several states in r²SCAN, and a calculation can end in one that is up to 0.1 eV per atom above the lowest, with another gap and another ranking of the magnetic orders.", "The ground state's moments on neptunium are the spins alone, without the orbital moments that spin–orbit coupling brings. The real moments on neptunium, and their order, may be quite different, or they may vanish.", "r²SCAN puts the filled 5f levels of neptunium too high and the empty ones too low, so the real gap may be much wider than r²SCAN's, as it was by 1.5 to 2 eV in our tests of three dioxides.", "r²SCAN can choose the wrong magnetic order, or give one to a crystal that really has none."], "caution": "Some of these results are doubtful; see the notes after them.", "values": {"refractive_index_at_long_wavelengths": 1.45, "electronic_permittivity": 2.11, "refractive_index_at_589_nm": 1.46, "refractive_index_at_589_nm_by_polarisation": {"across c": 1.47, "along c": 1.45}, "birefringence_at_long_wavelengths": 0.019, "birefringence_at_589_nm": 0.02, "abbe_number": 83, "onset_of_direct_absorption_at_1_per_μm_eV": 5.97, "onset_above_band_gap_eV": 2.0, "onset_of_direct_absorption_at_10_per_μm_eV": 7.14, "direct_absorption_at_589_nm_per_μm": 0, "efficiency_of_an_ideal_solar_cell_0.5_μm_thick_by_direct_absorption_percent": 0.0}, "structure": {"cell": {"a": 7.423, "c": 16.265}, "sites": [["Rb", "6c", 0, 0, 0.395], ["Mg", "9d", 0.5, 0, 0.5], ["Np", "3a", 0, 0, 0], ["F", "18h", 0.1217, 0.8783, 0.1474], ["F", "18h", 0.1679, 0.8321, 0.9561]], "relaxed_in": "r²SCAN", "starting_structure": "a calculated one from the Alexandria database"}, "ground_state": {"method": "r²SCAN", "program": "dft", "energy_above_hull_meV_per_atom": 54, "magnetic_order": "ferromagnetic", "kind_of_order_is_decided_in_this_method": false}, "notes_on_the_results": {"notes": ["Every transition is moved up by 2.52 eV, which makes the least direct gap 3.97 eV, as in HSE06. That is also its band gap.", "The transition across r²SCAN's least direct gap, at the zone-boundary point k = (0.5, 0, 0.5), is forbidden or nearly so: its Kane energy 2|p|²/m is under 0.01 eV. No transition at that point up to 3.0 eV higher has a mean Kane energy of 1 eV.", "Direct absorption that is under 1 per μm, but can still matter in a thick piece, begins at the least direct gap of 3.97 eV.", "Some polarisation reaches 1 per μm at 5.96 eV, and at 6.08 eV all of them do, a spread of 0.12 eV. By axis, it is first reached at 6.08 eV across c and 5.96 eV along c.", "Up to 11 eV, the mean ε₂, smoothed by 0.1 eV, has peaks of 0.20 at 6.5 eV, 0.59 at 7.3 eV and 1.5 at 9.3 eV.", "The shift exceeds the gap that it corrects, so the strength of the absorption near the edge is uncertain. Where that absorption is strong, the index is uncertain too, even at long wavelengths. In a magnet one shift for all transitions is crude, and those within an ion's own shell, which colour many such crystals, are missing. With Np, spin–orbit coupling could lower the edge by anything from almost nothing to about 1.2 eV, and no value from this spectrum is corrected for that. If p, d or f levels of Np form a band edge, spin–orbit coupling mixes them, which can brighten a weak or forbidden transition, though not one that parity forbids, and can shrink the spread between polarisations. r²SCAN misplaces the f levels of Np, so the transitions from or to them are unreliable.", "The remaining notes are on the crystal's structure and ground state.", "The magnetic order is undecided, since the lowest states are too close to rank with confidence."]}, "run_times": {"this_property": ["HSE06 single point with band energies, 2 runs (18 atoms, 3×3×3 k-mesh, bands at 6 k-points, spin-polarised): 3.3 to 9.6 min each on 16 vCPUs (Intel Xeon).", "PBEsol+U single point, 2 runs (18 atoms, 12 k-points, spin-polarised): 22 to 23 s each on 4 vCPUs (Intel Xeon).", "PBEsol+U search for the lowest filling of the orbitals (18 atoms, 12 k-points, spin-polarised, light settings): 2.3 min on 4 vCPUs (Intel Xeon).", "r²SCAN single point with independent-particle optics, 2 runs (18 atoms, 150 k-points, spin-polarised): 89 s (1 k-point for the optics, 36 empty bands) and 20 min (68 empty bands, k·p interpolation between the k-points) on 16 vCPUs (Intel Xeon).", "Together these used 9.4 vCPU-hours."]}}